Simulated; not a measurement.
{"formula": "CeRu2Si2", "space_group": "I4/mmm", "property": "Mössbauer parameters", "of": {"nucleus": "99Ru"}, "method": {"name": "r²SCAN", "program": "dft", "known_error": "In our tests its isomer shifts missed 11 measured ones by 0.06 mm/s on average, of a range of 1.9."}, "notes": ["The parameters are for atoms at rest. Velocities are for the γ ray of 89.4 keV. The coupling is eQVzz, for the excited level's tabulated quadrupole moment Q of +231 mb (Stone, IAEA, INDC(NDS)-0833, 2021).", "The hyperfine field rests on the calculated magnetic order, leaves out its orbital and dipolar parts, which can be as large, and isn't given as a value. In our tests on two oxides, with parallel spins, it was 0.9 and 2.9 times the measured one.", "The isomer shift is against Ru metal, from the density at the nucleus by a straight line that is fitted to the measured shifts of 11 sites. Four of those are complex ions, which we calculated in salts of our own choice. We haven't compared this nucleus's calculated couplings with measured ones.", "Spin–orbit coupling is left out, which can move the gradients at and beside Ce. In our tests it moved some heavy elements' by next to nothing, and Bi's in Bi₂Se₃ by over half.", "The gradients are those of the magnetic state, whose order, uneven filling of the orbitals or slight distortion can give a site a gradient or an asymmetry that the structure's symmetry forbids.", "The remaining notes are on the crystal's structure and ground state.", "r²SCAN leaves the 4f electron of trivalent Ce at the Fermi level, which can make an insulator a metal. A partly filled 4f shell has several states in r²SCAN, and a calculation can end in one that is up to 0.1 eV per atom above the lowest.", "r²SCAN can give a metal moments that are too large, or that the real one lacks, and can choose the wrong order."], "values": {"sites": {"Ru": {"isomer_shift_mm_per_s": -0.27, "quadrupole_coupling_mm_per_s": 0.36, "Vzz_1e21_V_per_m2": 4.71, "asymmetry": 0, "Vzz_axis": "along c", "contact_hyperfine_field_T": null}}}, "structure": {"cell": {"a": 4.201, "c": 9.72}, "sites": [["Ce", "2a", 0, 0, 0], ["Ru", "4d", 0, 0.5, 0.25], ["Si", "4e", 0, 0, 0.3644]], "relaxed_in": "r²SCAN", "starting_structure": "a measured one from the Crystallography Open Database"}, "ground_state": {"method": "r²SCAN", "program": "dft", "energy_above_hull_meV_per_atom": 0, "magnetic_order": "ferromagnetic"}, "notes_on_the_results": {"notes": ["At Ru the calculation gives a contact hyperfine field of +0.3 T, counted as positive along the crystal's net spin moment.", "By Löwdin's projections, Ru's d orbitals hold 7.51 electrons, and dxy + dx²−y² − (dxz + dyz)/2 − dz² is −0.17, with z along the axis of Vzz. These counts move charge from anions to cations, so they compare only between sites with like neighbours, and to about 0.03 electron. A positive imbalance makes Vzz more positive, but uneven p orbitals, which aren't counted, often outweigh it."]}, "run_times": {"this_property": ["r²SCAN single point with electric field gradients (5 atoms, 4,800 k-points, spin-polarised): 73 s on 16 vCPUs (AMD EPYC).", "r²SCAN single point with electric field gradients (5 atoms, 2,025 k-points, spin-polarised): 2.0 min on 4 vCPUs (AMD EPYC).", "r²SCAN single point (5 atoms, 12×12×12 k-mesh, spin-polarised): 98 s on 4 vCPUs (AMD EPYC).", "Together these used 34 vCPU-minutes."]}}